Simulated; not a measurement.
{"material": "amorphous Sr₀.₉Ta₀.₁O₁.₁₅ on 4H-SiC", "family": "amorphous insulators on GaN and silicon carbide", "design": {"channel": "4H-SiC", "host": "Sr", "guest": "Ta", "share": 0.1, "nitrogen": 0}, "what": "band alignment of amorphous Sr₀.₉Ta₀.₁O₁.₁₅ on 4H-SiC(0001)", "method": "The line-up is the mean of 10 stacks in r²SCAN, and the insulator's edges are the median of 5 vibrating cells in dielectric-dependent PBE0. All were quenched with the learned potential PET-MAD. The channel's edges are HSE06's, with spin–orbit coupling. The code is our DFT code, but for the channel's lattice and spin–orbit shift and the permittivity, which are VASP's. The interfaces are abrupt, with no interlayer. A stack has a gap if r²SCAN gives it over 0.3 eV at its one k-point. The others are averaged in, and the barriers are unsound if they are the majority. VASP is version 6.6.1, in our patched build r9 for the channel, and our patched build r10 for the permittivity. Stacks and cells of the glass are tested by their structures, with limits of our own, and those that fail are left out of the means. A stack fails if no chain of bonds leads through its insulator, if it holds a molecule of N₂, or if it partly crystallised. A cell of the glass fails for either of the last two reasons, and also counts as partly crystallised if neighbouring cations' bond-order vectors q₆ overlap by over 0.5 on average. One with a bond between two anions is also run in r²SCAN on 2×2×2 k-points, and fails unless it has a gap of at least 0.5 eV there. Any that fail several tests are counted under only one. The method's own check against measurements was made without these tests. PET-MAD gives forces in two ways, as the gradient of its energy and by a quicker direct prediction, which needn't agree with it. The glass alone was quenched with the gradient. The stacks, and the glasses in the method's own check against measurements, were quenched with the direct forces. On average, the middles of the stacks' films are 80% as dense as the glass. The optical permittivity is from r²SCAN in VASP.", "check_against_measurements": {"summary": "Barriers for holes were compared with 18 photoemission values from three groups, mostly of simple oxides on GaN. A change of insulator within one group's values was 0.63 eV off, against 1.03 eV for predicting no change, but among the metal oxides alone it was hardly better than predicting no change. Barriers for electrons failed the same check (1.6 eV off, no better than no change), and oxynitrides, the interface's own dipole and the other properties are unchecked.", "properties": {"barrier for holes": {"bar": "missed, with an error in a change of 0.63 eV, where 0.5 was allowed and predicting no change gives 1.03", "least_change_taken_as_resolved": "0.65 eV"}}, "failed": {"barrier for electrons": "an error in a change of 1.63 eV, against a bar of 0.50 and 1.60 for predicting no change"}}, "known_limit": "Against 12 measured cases on GaN and SiC, ten of this method's conduction edges were within about 0.8 eV, as often high as low. MgO's was about 3 eV too low, and that of an oxide of Al and Ti 1.5 eV too high. So a change in the barrier for electrons between insulators was no better than predicting none.", "caveats": ["By our own rule, a cell is partly crystallised if its cations' strongest Bragg peak is over half a perfect crystal's. Glassy ones have 0.15 to 0.4 of it, and some lie between.", "The hybrid's gaps of these glasses can miss those of real films by about 2 eV either way. Silica's is 9.9 eV against a measured 8.9 (Afanas'ev and Stesmans, 2000), and MgO's barriers on GaN are 2.3 eV for holes and 0.1 for electrons, against a measured 1.2 and 2.8 (Supardan and colleagues, 2019)."], "percent_of_stacks_with_a_gap": 70.0, "channel_gap_ev": 3.137, "values": {"electron_barrier_ev": -0.235, "hole_barrier_ev": 1.728, "insulator_gap_ev": 4.631, "density_g_cm3": 4.654, "optical_permittivity": 3.322}, "standard_errors_of_sampling": {"electron_barrier_ev": 0.237, "hole_barrier_ev": 0.218, "insulator_gap_ev": 0.083, "density_g_cm3": 0.039, "optical_permittivity": 0.019}, "tests_of_the_structures": {"stacks": {"calculated": 10, "passed": 10}, "cells_of_the_glass": {"calculated": 6, "passed": 5, "partly_crystallised": 1}}, "definitions": "The barrier for holes is the channel's valence edge less the insulator's, and that for electrons is the insulator's conduction edge less the channel's. By our own rule, the glass's valence edge passes over one filled level for every 20 anions, which in oxides usually puts it 0.2 to 0.7 eV under the highest, and with nitrogen can put it further. Its conduction edge passes over up to as many empty levels that are spread over fewer than ten atoms.", "run_times": ["r²SCAN and HSE06 on the channel's crystal in our DFT code (8 atoms): 8 s on 16 vCPUs (Intel Xeon).", "melt and quench of the insulator on the channel with PET-MAD, 10 runs (272 atoms): 841 to 1,869 s each on 16 vCPUs (AMD EPYC, Intel Xeon).", "r²SCAN relaxation of the stack in our DFT code, 10 runs (368 atoms): 264 to 881 s each on 16 vCPUs (Intel Xeon).", "melt, quench and vibrations of the glass with PET-MAD, on its energy's gradient, 6 runs (96 atoms): 2,434 to 3,887 s each on 4 vCPUs (AMD EPYC).", "r²SCAN relaxation of the glass in our DFT code, 6 runs (96 atoms): 154 to 487 s each on 16 vCPUs (AMD EPYC, Intel Xeon).", "levels of the glass in our DFT code, once with HSE06 and twice with dielectric-dependent PBE0, 6 runs (96 atoms): 312 to 666 s each on 16 vCPUs (AMD EPYC, Intel Xeon)."]}